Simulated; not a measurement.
{"formula": "In4Sb3As", "space_group": "P-43m", "property": "surface energy and work function", "of": {"face": "(1 1 0)", "terminations": ["InSb2, with In at 0.11 Å beneath it as cut", "In2SbAs, with In2Sb2 at 2.27 Å beneath it as cut"]}, "method": {"name": "r²SCAN+rVV10 on a slab", "program": "dft", "known_error": "In our r²SCAN tests, work functions were 0.2 eV too low on average and up to 0.7 (37 faces of 16 crystals), and five elements' mean surface energies within 21% of measurement; compounds' are untested."}, "notes": ["The surface stress is rough: in our test on one face of a metal, it went from 0.8 to 1.9 N/m with the mesh and the thickness.", "The cut breaks 5.2 In–Sb (2.81 Å) and 1.7 In–As (2.68 Å) bonds per nm², for the two new faces together.", "The slab's two sides differ, so its energy and stress are their means, and any pair of numbers is in the order of the terminations.", "The slab is bare and stoichiometric. A learned potential (PET-OMat) chose its cut and starting positions, from which r²SCAN+rVV10 relaxed it, with its middle held. A reconstruction may have been missed, and no other thickness was tried.", "The values leave out spin–orbit coupling."], "caution": "Some of these results are doubtful; see the notes after them.", "structure": {"cell": {"a": 6.413}, "sites": [["In", "4e", 0.2413, 0.2413, 0.2413], ["Sb", "3c", 0, 0.5, 0.5], ["As", "1a", 0, 0, 0]], "relaxed_in": "r²SCAN+rVV10", "starting_structure": "an ordered model of a disordered alloy, made by putting other elements into a structure from the Materials Project or the Crystallography Open Database and relaxing it with the learned potential PET-OMat", "slab": {"atoms": 24, "thickness_A": 13.6, "surface_cell": {"a": 6.41, "b": 9.07, "gamma": 90.0}}}, "values": {"mean_surface_energy_J_per_m2": 0.57, "work_function_eV": null, "mean_tensile_surface_stress_averaged_over_directions_N_per_m": 0.4, "outer_atoms_move_out_from_slab_middle_A": [{"In": -0.62, "Sb": 0.32}, {"In": -0.49, "Sb": 0.33, "As": 0.13}]}, "ground_state": {"method": "r²SCAN+rVV10", "program": "dft", "energy_above_hull_meV_per_atom": 15, "magnetic_order": "none"}, "notes_on_the_results": {"notes": ["The crystal has next to no gap, but the slab has one of 0.71 eV, and its Fermi level is taken at the middle of that. So its levels are unreliable, and aren't given as values.", "The remaining notes are on the crystal's structure and ground state.", "The ground state's bands, in r²SCAN+rVV10, touch or overlap only slightly, and that functional can close a real gap."]}, "run_times": {"this_property": ["The learned potential PET-OMat, first guess at the structure, which DFT may not use (8 atoms): 11 s on 4 vCPUs (Intel Xeon).", "The learned potential PET-OMat, screening and relaxations of candidate slabs, 3 runs (at most 112 atoms): from 59 s (1 face) to 5.7 min (9 faces) on 16 vCPUs, summing to 8.0 min.", "r²SCAN+rVV10 relaxation in a fixed cell, 5 runs (cell with vacuum): from 33 s (24 atoms, 16 k-points, 6 steps) to 2.7 min (32 atoms, 18 k-points, 15 steps) on 16 vCPUs (AMD EPYC), summing to 9.2 min.", "r²SCAN+rVV10 single point, 7 runs: from 28 s (24 atoms, 36 k-points, cell with vacuum) to 2.5 min (48 atoms, 24 k-points, cell with vacuum) on 16 vCPUs (AMD EPYC), summing to 7.4 min.", "r²SCAN+rVV10 single point, 2 runs (8 atoms): 29 s (648 k-points) and 67 s (810 k-points) on 4 vCPUs (AMD EPYC).", "r²SCAN+rVV10 single point with band energies, 3 runs (bands at 14 k-points, cell with vacuum): from 65 s (24 atoms, 54 k-points) to 1.7 min (32 atoms, 45 k-points) on 16 vCPUs (AMD EPYC), summing to 4.5 min.", "Together these used 7.8 vCPU-hours.", "These runs were for 5 cuts of its faces together."]}}